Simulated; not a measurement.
{"formula": "OsB2", "space_group": "Pmmn", "property": "plasma frequency and Fermi velocity", "method": {"name": "r²SCAN", "program": "Our DFT code and BoltzTraP2 26.3.1", "known_error": "In our tests on 28 metals, its plasma frequencies missed the measured ones by 13% in the median and were mostly too high, most of all in the magnets Fe and FeSn, at 1.7 and 2.6 times the measured."}, "notes": ["BoltzTraP2 interpolated the bands from 564 irreducible k-points. The sums over the Fermi surface are at 300 K, without spin–orbit coupling. The plasma frequency is Drude's, unscreened. All electrons are taken to have one mean free path λ, which isn't calculated. Correlations that make electrons heavier are left out."], "caution": "The crystal's structure or ground state is in some doubt; see the notes after the results.", "values": {"plasma_frequency_eV": 4.62, "rms_fermi_velocity_1e5_m_per_s": 6.37, "resistivity_times_mean_free_path_1e-16_ohm_m2": 15.5, "lowest_plasma_frequency_eV": 4.28, "highest_plasma_frequency_eV": 5.05, "resistivity_times_mean_free_path_along_best_axis_1e-16_ohm_m2": 12.7, "resistivity_times_mean_free_path_along_worst_axis_1e-16_ohm_m2": 18.4}, "structure": {"origin_choice": 2, "cell": {"a": 2.876, "b": 4.683, "c": 4.075}, "sites": [["Os", "2a", 0.25, 0.25, 0.1561], ["B", "4e", 0.25, 0.0557, 0.6388]], "relaxed_in": "r²SCAN", "starting_structure": "a measured one from the Crystallography Open Database"}, "ground_state": {"method": "r²SCAN", "program": "our DFT code", "energy_above_hull_meV_per_atom": 0, "magnetic_order": "none"}, "notes_on_the_results": {"notes": ["The plasma frequency is 5.05 eV along b, 4.49 along c and 4.28 along a, with a root mean square of 4.62.", "The resistivity times λ is 12.7 × 10⁻¹⁶ Ω m² along b, 16.5 along c and 18.4 along a, with a harmonic mean of 15.5.", "The remaining notes are on the crystal's structure and ground state.", "Only estimates put some other structures of this formula higher, so one may still be lower. They rest partly on a stored DFT result in VASP's r²SCAN, shifted by a fit to the scale of our DFT code's r²SCAN, and partly on a structure that a learned potential relaxed, and DFT didn't."]}, "run_times": {"this_property": ["Our DFT code, r²SCAN single point with band energies, 3 runs (6 atoms, 756 k-points): from 9 s (bands at 216 k-points) to 11 s (bands at 564 k-points) on 4 vCPUs (AMD EPYC), summing to 30 s.", "BoltzTraP2, band interpolation and Boltzmann transport, 2 runs (6 atoms, 4 bands): 8 s (216 irreducible k-points) and 8 s (564 irreducible k-points) on 4 vCPUs (AMD EPYC).", "Together these used 3.1 vCPU-minutes."]}}